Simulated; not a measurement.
{"formula": "Ba2ZnUO6", "space_group": "Fm-3m", "property": "a calculation that gave no result", "of": {"calculation": "a search for hops in a learned potential", "settings": {"ion": "O", "by": "interstitial"}}, "method": {"name": "a search for hops in a learned potential, for the crystal as relaxed in r²SCAN", "program": "UPET 0.3.1, and the DFT code"}, "notes": ["The remaining notes are on the crystal's structure and ground state.", "Where empty 5f levels set the gap, that in r²SCAN can be far narrower than a hybrid functional's, and we haven't tested it against measurement.", "With spin–orbit coupling a gap in r²SCAN is usually too narrow, so it needn't be nearer the real one than the gap without."], "structure": {"cell": {"a": 8.398}, "sites": [["Ba", "8c", 0.25, 0.25, 0.25], ["Zn", "4a", 0, 0, 0], ["U", "4b", 0.5, 0.5, 0.5], ["O", "24e", 0.2523, 0, 0]], "relaxed_in": "r²SCAN", "starting_structure": "a calculated one from the Materials Project"}, "ground_state": {"method": "r²SCAN", "program": "dft", "energy_above_hull_meV_per_atom": 5, "magnetic_order": "none"}, "notes_on_the_results": {"notes": ["No barrier is given for interstitial O, since the search in the learned potential failed to reach the saddle of a hop that may decide the barrier. So DFT had no sound path to calculate. The search ran in the learned potential PET-OMat, in a supercell of 80 atoms that repeats every 11.9 Å, with the crystal's lattice held. The interstitial and its saddles were then relaxed again in a cell of 320 atoms (16.8 Å), whose energies are given. The potential has no notion of charge. The interstitial is at (0.12, 0.23, 0.50), with 1 O at 1.45 Å. Energies are counted from the interstitial's lowest form. The lowest hops are one in which 2 atoms move together, by 1.06 and 1.06 Å, with its saddle at 0.08 eV; another in which 2 atoms move together, by 1.06 and 1.06 Å, at 0.47 eV; one in which 2 atoms move together, by 2.99 and 1.06 Å, at 0.96 eV; another in which 2 atoms move together, by 2.99 and 1.06 Å, at 0.98 eV; one in which 2 atoms move, but not in step, by 2.99 and 2.16 Å, at 1.01 eV. Of 25 candidate hops, 11 were followed to a saddle. The search dropped 10 of the 25 beforehand, for lying over about 5 eV halfway or for sliding to another resting place. As the potential relaxes them, without DFT, the hops that it followed to a saddle cross the crystal in all three directions at 1.14 eV, which is at best an upper limit. That figure doesn't count as a value. Halfway along, and roughly relaxed by the potential in the smaller cell, one hop whose saddle wasn't reached lies at 0.03 eV. The search broke down there, so that is no result. Its band had its highest image at 1.32 eV when given up, which is no result either. Every barrier, place, length and energy here, but the perfect crystal's, comes from structures that the learned potential relaxed and DFT didn't. Fixed settings of the search for hops, unless a run says otherwise: BFGS relaxes the defect's forms to 0.015 eV/Å or for 150 steps, whichever comes first. Each hop is first relaxed halfway along, in up to 5 of the roomiest ways past the atoms in between. Only hops that may bear on a barrier, and a few more, get a band, by one of those ways. Another way gets one only if its middle lies below that band's top, so a lower way can be missed. A band starts with 5 to 9 images between its ends, and has springs of 1 eV/Å² and the improved tangent. FIRE moves it to 0.3 eV/Å or for 25 steps, and then, with its top image climbing and looser limits for the others, to 0.04 eV/Å or for 80 steps. A band that passes a resting place is split there. A top image that hasn't settled is then moved on its own, by BFGS. A hop is given up if its ends relax to other places, if over 0.12 eV/Å is left on its top image, or if an atom jumps over 2.2 Å between images. In a larger cell BFGS relaxes each form and saddle to 0.01 eV/Å or for 110 steps, with a saddle kept from moving along its unstable mode, or along its band if none is found. It counts as lost there if its fastest atom's distance to one of its 4 nearest neighbours changes by over 0.3 Å. Any band still running 120 minutes into the search is stopped, and so is any relaxation at 180 minutes. Fixed settings of the denser bands in PET-OMat: up to 12 hops that still have no saddle, and may decide the easiest path or the barrier that was asked for, get such bands from two starts, and keep the lower. Those have 7 to 35 images between their ends, whatever number the run has set, and springs of 5 eV/Å². FIRE moves them whole for up to 250 steps, and only then do their top images climb, by BFGS. They are given up 220 minutes into the search, and in this potential the search's other two limits on time are 180 minutes longer than usual. Within one search, any second potential only recalculates the energies, with no atom moved, and its figures aren't given here."]}, "run_times": {"this_calculation": ["The learned potential PET-OMat, relaxations and nudged elastic bands for an interstitial's hops, then single points of the smaller cell in MACE-MPA-0 (81 atoms, at least 11 paths, minima and saddles relaxed again with 321 atoms): 4.0 h on 16 vCPUs (AMD EPYC)."]}}